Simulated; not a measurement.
{"formula": "TiO2", "space_group": "P4_2/mnm", "property": "the gap and the moments in HISS, a hybrid with two range separations", "method": {"name": "a middle-range hybrid, starting from the crystal as relaxed in r²SCAN", "program": "dft", "run_in": "HISS", "in_general": "HISS has exact exchange only at middle range (Lucero et al., 2012). Spin–orbit coupling and zero-point motion are left out. Allowing for those, in our tests it usually beat HSE06 in main-group semiconductors above 1.5 eV (tetrahedral ones mostly within 0.3), copper and silver halides, and wide-gap ionic crystals, though there it stays too narrow. Narrower gaps were too wide, and transition-metal oxides' by up to 3 eV. The DFT code gives the levels and the moments, and our own scripts find the band edges among them.", "caveats": ["The authors of HISS fitted its three parameters partly to the band gaps of a small set of solids, and this crystal may have been among them."]}, "notes": ["The DFT code calculated the crystal as relaxed in r²SCAN, with no atom moved, in HISS, which has exact exchange only at middle range, on PBE: at most 36%, where two electrons are 0.8 Å apart, and none where they meet or are far apart."], "values": {"band_gap_by_HISS_in_eV": 4.1, "excess_of_the_least_direct_gap_over_the_band_gap_by_HISS_in_eV": 0}, "structure": {"cell": {"a": 4.597, "c": 2.953}, "sites": [["Ti", "2a", 0, 0, 0], ["O", "4f", 0.3046, 0.3046, 0]], "relaxed_in": "r²SCAN", "starting_structure": "a measured one from the Crystallography Open Database"}, "notes_on_the_results": {"notes": ["Band gap (HISS): 4.10 eV, direct, at Γ. r²SCAN's own gap is 2.22 eV, and direct."]}, "run_times": {"this_calculation": ["HISS single point with band energies (6 atoms, 200 k-points, bands at 3 k-points): 52 s on 16 vCPUs (Intel Xeon)."]}}